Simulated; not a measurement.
{"formula": "CaRhSn5", "space_group": "P4/mmm", "property": "plasma frequency and Fermi velocity", "method": {"name": "r²SCAN", "program": "The DFT code and BoltzTraP2 26.3.1", "known_error": "In our tests on 28 metals, its plasma frequencies missed the measured ones by 13% in the median and were mostly too high, most of all in the magnets Fe and FeSn, at 1.7 and 2.6 times the measured."}, "notes": ["BoltzTraP2 interpolated the bands from 13940 irreducible k-points. The sums over the Fermi surface are at 300 K, without spin–orbit coupling. The plasma frequency is Drude's, unscreened. All electrons are taken to have one mean free path λ, which isn't calculated. Correlations that make electrons heavier are left out.", "The remaining notes are on the crystal's structure and ground state.", "r²SCAN puts grey tin, the reference for Sn, about 0.1 eV per atom too far below white tin, the metal (against the real difference in Mehl et al., arXiv:2010.07168). So a metal's formation energy can be about 0.1 eV too high for each Sn atom, as our fit to measured intermetallics also finds, with a wide scatter. That changes its energy above the hull only where elemental Sn is a competing phase."], "structure": {"cell": {"a": 4.672, "c": 7.791}, "sites": [["Ca", "1a", 0, 0, 0], ["Rh", "1b", 0, 0, 0.5], ["Sn", "1c", 0.5, 0.5, 0], ["Sn", "4i", 0, 0.5, 0.3053]], "relaxed_in": "r²SCAN", "starting_structure": "a calculated one from the Alexandria database"}, "values": {"plasma_frequency_eV": 4.37, "rms_fermi_velocity_1e5_m_per_s": 7.63, "resistivity_times_mean_free_path_1e-16_ohm_m2": 21.0, "lowest_plasma_frequency_eV": 4.18, "highest_plasma_frequency_eV": 4.46, "resistivity_times_mean_free_path_along_best_axis_1e-16_ohm_m2": 20.4, "resistivity_times_mean_free_path_along_worst_axis_1e-16_ohm_m2": 22.1}, "ground_state": {"method": "r²SCAN", "program": "dft", "energy_above_hull_meV_per_atom": 79, "magnetic_order": "none"}, "notes_on_the_results": {"notes": ["The plasma frequency is 4.46 eV in the ab plane and 4.18 along c, with a root mean square of 4.37. On their own k-mesh, these sums have 0.30 states per eV and atom at the Fermi level.", "The resistivity times λ is 20.4 × 10⁻¹⁶ Ω m² in the ab plane and 22.1 along c, with a harmonic mean of 21.0."]}, "run_times": {"this_property": ["r²SCAN single point with band energies, 2 runs (7 atoms, 294 k-points): 16 s (bands at 50 k-points) and 18 s (bands at 126 k-points) on 4 vCPUs (Intel Xeon).", "r²SCAN single point with band energies, 18 runs (7 atoms, 294 k-points): from 11 s (bands at 320 k-points) to 59 s (bands at 1,920 k-points) on 16 vCPUs (Intel Xeon), summing to 7.9 min.", "BoltzTraP2, band interpolation and Boltzmann transport, 5 runs (7 atoms, 5 bands): from 4 s (50 irreducible k-points) to 26 s (1,920 irreducible k-points) on 4 vCPUs (AMD EPYC), summing to 52 s.", "BoltzTraP2, band interpolation and Boltzmann transport, 2 runs (7 atoms, 5 bands): 2.1 min (5,220 irreducible k-points) and 17 min (13,940 irreducible k-points) on 32 vCPUs (AMD EPYC).", "Together these used 13 vCPU-hours."]}}